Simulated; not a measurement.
{"formula": "Y2CuGe3", "space_group": "Fmmm", "property": "relaxed structure and formation energy", "method": {"name": "r²SCAN", "program": "dft", "known_error": "On alloys and other crystals with few anions or none in our tests, it missed measured formation enthalpies by 0.05 eV per atom and volumes by 1.5% on average. Its competing phases and elements may have used any of our builds. Put on one zero, their energies agreed within 0.13 meV per atom in nine of ten, but about one magnetic run in fifty ended in another state."}, "notes": ["A learned potential took the relaxation's first steps, and DFT finished it. No distortion of lower symmetry was looked for, except any that an order of spins or orbitals brings, so the crystal may be unstable against one.", "The hull is built from a list of measured and predicted phases of these elements, in the same method. Most of those were relaxed by a learned potential and then loosely by DFT, which in a few left the potential's cell as it was.", "In our tests the cohesive energies of 22 transition metals missed by 0.4 eV per atom on average, and a compound carries its elements' errors in proportion.", "The states at the Fermi level are averaged over about 0.1 eV.", "A label such as Y1 counts that element's sites, in the structure's order.", "The formation energy is relative to hcp Y (ferromagnetic in r²SCAN, unlike the real metal; the moments lower that metal by about 40 meV per Y atom), fcc Cu and diamond Ge.", "Our list of phases has no other structure of this formula, so none was compared."], "values": {"formation_energy_eV_per_atom": -0.733, "energy_above_hull_meV_per_atom": 17, "cohesive_energy_eV_per_atom": 4.7, "band_gap_eV": 0.0, "states_at_fermi_level_per_eV_per_atom": 0.26, "unenhanced_sommerfeld_coefficient_mJ_per_K2_per_mol_of_atoms": 0.62, "density_g_per_cm3": 6.41, "volume_Å3_per_atom": 19.84, "magnetic_order": "none", "dimensions_of_bonding": 3, "is_polar": false, "nearest_neighbours_Å": {"Cu–Ge": 2.28, "Y–Ge": 3.1}, "neighbours": {"Y1": "8 Ge (4 at 3.10 and 4 at 3.11 Å) and 4 Cu at 3.12 Å", "Y2": "10 Ge (4 at 3.12, 2 at 3.13 and 4 at 3.16 Å) and 2 Cu at 3.17 Å", "Cu": "3 Ge (2 at 2.28 and 1 at 2.30 Å) and 6 Y (4 at 3.12 and 2 at 3.17 Å)", "Ge1": "1 Cu at 2.30 Å, 2 Ge at 2.46 Å and 6 Y (4 at 3.11 and 2 at 3.13 Å)", "Ge2": "1 Cu at 2.28 Å, 2 Ge at 2.43 and 2.46 Å and 6 Y (2 at 3.10, 2 at 3.12 and 2 at 3.16 Å)"}, "shortest_distances_of_other_pairs_Å": {"Y–Y": 3.96}, "lowest_mixture_of_other_formulas": [{"formula": "Y3Cu2Ge4", "space_group": "C2/m", "share_of_atoms": 0.692, "formation_energy_eV_per_atom": -0.77, "structure_is_from": "Alexandria"}, {"formula": "Y2Ge3", "space_group": "Fmmm", "share_of_atoms": 0.192, "formation_energy_eV_per_atom": -0.826, "structure_is_from": "our own calculations"}, {"formula": "Y2CuGe6", "space_group": "Cmce", "share_of_atoms": 0.115, "formation_energy_eV_per_atom": -0.504, "structure_is_by_analogy": true}], "energy_above_that_mixture_meV_per_atom": 17}, "structure": {"cell": {"a": 8.153, "b": 8.216, "c": 14.219}, "sites": [["Y", "8f", 0.25, 0.25, 0.25], ["Y", "8g", 0.2428, 0, 0], ["Cu", "8i", 0, 0, 0.3329], ["Ge", "8i", 0, 0, 0.1708], ["Ge", "16m", 0, 0.2392, 0.4144]], "relaxed_in": "r²SCAN", "before_relaxation": {"source": "a calculated one from the Alexandria database", "space_group": "Fmmm", "cell": {"a": 8.109, "b": 8.324, "c": 14.369}, "sites": [["Y", "8f", 0.25, 0.25, 0.25], ["Y", "8g", 0.2418, 0, 0], ["Cu", "8i", 0, 0, 0.3328], ["Ge", "8i", 0, 0, 0.1705], ["Ge", "16m", 0, 0.239, 0.4144]]}}, "notes_on_the_results": {"notes": ["The relaxed crystal is itself among the listed phases, one from Alexandria.", "No lower state came from starting with parallel spins.", "Its electrons could fill whole bands, but these overlap the next by at least 0.84 eV."]}, "run_times": {"relaxation_and_ground_state": ["The learned potential PET-MAD, first guess at the structure, which DFT may not use (12 atoms): 9 s on 4 vCPUs (Intel Xeon).", "r²SCAN single point, 4 runs (12 atoms): from 12 s (144 k-points, light settings) to 20 s (144 k-points, spin-polarised, light settings) on 4 vCPUs (AMD EPYC), summing to 66 s.", "r²SCAN single point (12 atoms, 400 k-points): 9 s on 16 vCPUs (AMD EPYC).", "r²SCAN relaxation (12 atoms, 189 k-points, 5 steps): 9 s on 16 vCPUs (AMD EPYC).", "r²SCAN single point with band energies (12 atoms, 180 k-points, bands at 160 k-points): 15 s on 16 vCPUs (AMD EPYC).", "Together these used 14 vCPU-minutes."]}}